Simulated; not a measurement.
{"formula": "Ca3Ce2NpN6", "space_group": "C2/m", "property": "relaxed structure and formation energy", "method": {"name": "r²SCAN", "program": "dft", "known_error": "On compounds of Pa to Cm in our tests, with or without rVV10, it missed over 50 measured formation enthalpies by 0.07 to 0.08 eV per atom and 147 volumes by 2.2% on average."}, "notes": ["A learned potential took the relaxation's first steps, and DFT finished it. No distortion of lower symmetry was looked for, except any that an order of spins or orbitals brings, so the crystal may be unstable against one.", "The values with spin–orbit coupling rest on a further run, with no atom moved and the spins started along c. All the others leave it out. With Pa to Cm we haven't tested the coupling's effect on the formation energy against measurement, and it can differ much between functionals and between programs.", "The hull is built from a list of measured and predicted phases of these elements, in the same method. Most of those were relaxed by a learned potential and then loosely by DFT, which in a few left the potential's cell as it was.", "In our tests the cohesive energies of Th to Cm missed by up to 1 eV per atom.", "A label such as Ca1 counts that element's sites, in the structure's order.", "The formation energy is relative to fcc Ca, fcc Ce, α-Np and N₂ molecules.", "Our list of phases has no other structure of this formula, so none was compared.", "A partly filled 5f shell has several states in r²SCAN, and a calculation can end in one that is up to 0.1 eV per atom above the lowest, with another gap and another ranking of the magnetic orders.", "The moments on neptunium are the spins alone, without the orbital moment, which opposes the spin and is usually as large or larger. The real moments on neptunium, and their order, may be quite different, or they may vanish.", "Neptunium has no stable isotope, so this crystal is radioactive.", "r²SCAN can choose the wrong magnetic order, or give one to a crystal that really has none."], "caution": "Some of these results are doubtful; see the notes after them.", "structure": {"cell": {"a": 6.155, "b": 10.661, "c": 6.053, "beta": 109.81}, "sites": [["Ca", "2a", 0, 0, 0], ["Ca", "4g", 0, 0.3334, 0], ["Ce", "4h", 0, 0.1667, 0.5], ["Np", "2d", 0, 0.5, 0.5], ["N", "4i", 0.2455, 0, 0.7202], ["N", "8j", 0.2378, 0.336, 0.7212]], "relaxed_in": "r²SCAN", "before_relaxation": {"source": "a calculated one from the Alexandria database", "space_group": "C2/m", "cell": {"a": 6.148, "b": 10.658, "c": 6.066, "beta": 109.72}, "sites": [["Ca", "2a", 0, 0, 0], ["Ca", "4g", 0, 0.3353, 0], ["Ce", "4h", 0, 0.1672, 0.5], ["Np", "2d", 0, 0.5, 0.5], ["N", "4i", 0.2593, 0, 0.7146], ["N", "8j", 0.2309, 0.3427, 0.72]]}}, "values": {"formation_energy_eV_per_atom": -1.523, "energy_above_hull_meV_per_atom": 0, "cohesive_energy_eV_per_atom": 5.46, "band_gap_eV": 0.52, "gap_is_direct": false, "least_direct_gap_eV": 0.58, "density_g_per_cm3": 6.41, "volume_Å3_per_atom": 15.57, "magnetic_order": "ferromagnetic", "kind_of_order_is_decided_in_this_method": false, "net_moment_μB_per_formula_unit": 3.0, "formation_energy_with_spin_orbit_eV_per_atom": -1.53, "band_gap_with_spin_orbit_eV": 0.44, "dimensions_of_bonding": 3, "is_polar": false, "nearest_neighbours_Å": {"Np–N": 2.38, "Ce–N": 2.42, "Ca–N": 2.58}, "neighbours": {"Ca1": "6 N (4 at 2.58 and 2 at 2.62 Å) [CaN₆ octahedron, angles 85 to 95°]", "Ca2": "6 N (4 at 2.58 and 2 at 2.62 Å) [CaN₆ octahedron, angles 85 to 94°]", "Ce": "6 N at 2.42 Å, 6 Ca at 3.51 Å, 3 Ce at 3.55 Å and 3 Np at 3.55 Å [CeN₆ octahedron, angles 84 to 95°]", "Np": "6 N at 2.38 Å, 6 Ca at 3.51 Å and 6 Ce at 3.55 Å [NpN₆ octahedron, angles 85 to 95°]", "N1": "1 Np at 2.38 Å, 2 Ce at 2.42 Å and 3 Ca (2 at 2.58 and 1 at 2.62 Å)", "N2": "1 Np at 2.38 Å, 2 Ce at 2.42 Å and 3 Ca (2 at 2.58 and 1 at 2.62 Å)"}, "shortest_distances_of_other_pairs_Å": {"Ca–Ca": 3.55}, "lowest_mixture_of_other_formulas": [{"formula": "Ca2NpN3", "space_group": "C2/m", "share_of_atoms": 0.5, "formation_energy_eV_per_atom": -1.465, "structure_is_by_analogy": true}, {"formula": "CaCeN2", "space_group": "R-3m", "share_of_atoms": 0.333, "formation_energy_eV_per_atom": -1.522, "structure_is_by_analogy": true}, {"formula": "CeN", "space_group": "Fm-3m", "share_of_atoms": 0.167, "formation_energy_eV_per_atom": -1.7, "structure_is_from": "the Materials Project"}], "energy_above_that_mixture_meV_per_atom": 0}, "notes_on_the_results": {"notes": ["Through its 6 N, each Ca shares edges with 6 Ca, 4 Ce and 2 Np, and corners with 4 Ce and 2 Np. Through its 6 N, Ce shares edges with 6 Ca, 3 Ce and 3 Np, and corners with 6 Ca. Through its 6 N, Np shares edges with 6 Ca and 6 Ce, and corners with 6 Ca.", "The magnetic order is undecided, since the lowest states are too close to rank with confidence.", "The band gap is indirect, from a point near k = (0.67, 0, −0.54) to the zone-boundary point k = (0, 0, 0.5). Both edges of the gap belong to the majority spin. The least direct gap within one spin lies at a point near k = (0.71, 0, −0.36). r²SCAN puts the filled 5f levels of neptunium too high and the empty ones too low, so the real gap may be much wider than r²SCAN's. Here k is in the reciprocal axes of the conventional cell.", "Spin–orbit coupling changes the gap by at most a third, and on average narrows the direct gaps by under a third of the least one, so the bands are taken not to be inverted by it."]}, "run_times": {"relaxation_and_ground_state": ["The learned potential PET-OMat, first guess at the structure, which DFT may not use (12 atoms): 10 s on 4 vCPUs (AMD EPYC).", "r²SCAN single point, 3 runs (12 atoms): from 65 s (96 k-points, light settings) to 2.9 min (96 k-points, spin-polarised, light settings) on 4 vCPUs (Intel Xeon), summing to 5.4 min.", "r²SCAN single point, 14 runs (spin-polarised): from 35 s (12 atoms, 128 k-points, light settings) to 18 min (24 atoms, 120 k-points) on 16 vCPUs, summing to 57 min.", "r²SCAN single point (48 atoms, 60 k-points, spin-polarised): 54 min on 32 vCPUs (Intel Xeon).", "r²SCAN relaxation, 4 runs (spin-polarised): from 6.2 min (12 atoms, 6×6×6 k-mesh, 13 steps) to 24 min (48 atoms, 24 k-points, 7 steps) on 16 vCPUs, summing to 62 min.", "r²SCAN relaxation, 2 runs (24 atoms, spin-polarised): 20 min (120 k-points, 7 steps) and 22 min (60 k-points, 6 steps) on 32 vCPUs (Intel Xeon).", "r²SCAN relaxation, with its SCF unconverged, 4 runs (spin-polarised): from 5.6 min (24 atoms, 60 k-points) to 14 min (24 atoms, 120 k-points, 3 steps) on 16 vCPUs (Intel Xeon), summing to 38 min.", "r²SCAN single point, with its SCF unconverged (48 atoms, 60 k-points, spin-polarised): 14 min on 16 vCPUs (Intel Xeon).", "r²SCAN single point with band energies, 6 runs (12 atoms, 240 k-points, spin-polarised): from 82 s (bands at 212 k-points) to 4.4 min (bands at 15 k-points) on 16 vCPUs, summing to 17 min.", "r²SCAN single point with band energies (12 atoms, 4×4×4 k-mesh, bands at 15 k-points, spin-polarised): 5.9 min on 4 vCPUs (Intel Xeon).", "r²SCAN+SOC single point with band energies, 2 runs (12 atoms, 4×4×4 k-mesh): 8.1 min (with a search for the band edges over many further k-points) and 14 min (bands at 15 k-points) on 16 vCPUs.", "Together these used 108 vCPU-hours."]}}